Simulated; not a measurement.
{"material": "amorphous Hf₇₇Ti₂₃ oxide", "family": "amorphous high-κ oxides", "design": {"base": "Hf", "second": "Ti", "second_percent": 23, "third": null, "third_percent": 0, "fourth": null, "fourth_percent": 0, "nitrogen": 0}, "nominal_atomic_percent": {"Hf": 25.67, "O": 66.67, "Ti": 7.67}, "method": "One cell of this glass, which learned potentials quenched from the melt and DFT then relaxed. One cell's values scatter about the glass's. Springs kept the hot anions from pairing. So fast a quench leaves more disorder than a real glass has, and the composition may really crystallise or unmix. VASP then calculated the cells in r²SCAN+rVV10 at one k-point, without spin. A cell counts as relaxed if no force is over 0.15 eV/Å. A learned potential proposes how the ions follow a strain or a field, and directions in which it slides are pinned. That can leave one cell's modulus a fifth too high. The moduli are Voigt's averages, an upper bound. Neighbours are counted within 1.32 times the cation's usual distance to its three nearest anions, and their means are over the cations. The mean bond length averages each kind of bond's median. The formation energy is from the elements' crystals and molecules, whose runs had their own cutoff and k-meshes, with no correction. The electrons' responses are plain r²SCAN's. The spectrum is of independent electrons on a finer mesh, with the empty bands raised by HSE06's shift. Tauc's line is fitted where α is 30,000 to 200,000 per cm, and no gap is given where it ends well below the cells' lowest transitions. The index is at 633 nm, from ε∞ in a finite field, with that spectrum's dispersion.", "check_against_measurements": {"summary": "Against measurements on dense films and bulk glasses of oxides and oxynitrides, this method's mean error, and its root-mean-square error in a change, were: density 1% low and 5% (45 cases); Young's modulus 18% low and 21% (29 cases); index 1% high and 3% (34 cases); dielectric constant κ 3% low and 37% (76 cases); Tauc gap 13% low and 23% (31 cases, and 1 with no value). Over amorphous materials of all sorts, they were 1% high and 2% for 50 bond lengths, and 1% high and 13% for 53 coordination numbers. No formation energy or thermal conductivity was compared.", "properties": {"density": {"bar": "met", "least_change_taken_as_resolved": "12%"}, "Young's modulus": {"bar": "missed, with an error in a change of 21% (23% among films), against a bar of 11% and 64% for predicting no change", "least_change_taken_as_resolved": "26%"}, "refractive index": {"bar": "missed, with an error in a change of 4.1% among films, against a bar of 3.5% and 19% for predicting no change", "least_change_taken_as_resolved": "7%"}, "dielectric constant κ": {"bar": "missed, with an error in a change of 37% (45% among films), against a bar of 15% and 90% for predicting no change", "least_change_taken_as_resolved": "57%"}, "Tauc gap": {"bar": "missed, with an error in a change of 23%, against a bar of 9% and 39% for predicting no change", "least_change_taken_as_resolved": "26%"}, "mean bond length": {"bar": "missed, with an error in a change of 2.7% among films, against a bar of 2% and 22% for predicting no change", "least_change_taken_as_resolved": "4%"}, "mean coordination number": {"bar": "missed, with an error in a change of 13% (15% among films), against a bar of 10% and 69% for predicting no change", "least_change_taken_as_resolved": "17%"}}}, "atoms_in_the_cell": {"Hf": 26, "O": 66, "Ti": 7}, "density_g_per_cm3": 8.534, "youngs_modulus_gpa": 160.874, "mean_coordination": 6.424, "mean_bond_length_angstrom": 2.085, "formation_energy_ev_per_atom": -3.656, "static_dielectric_constant": 20.099, "refractive_index": 2.171, "tauc_gap_ev": 4.44, "bulk_modulus_gpa": 157.805, "shear_modulus_gpa": 60.475, "electronic_dielectric_constant": 4.549, "hse06_gap_between_levels_at_gamma_ev": 4.337, "failures": [], "structure_from_the_learned_potential": {"cubic_cell_side_angstrom": 10.568, "positions_angstrom": {"Hf": [[5.966, 4.822, 0.277], [0.262, 1.591, 0.926], [7.601, 7.412, 1.894], [9.199, 10.248, 3.653], [1.489, 1.227, 4.149], [0.727, 4.509, 6.001], [7.656, 2.666, 2.444], [9.554, 2.149, 6.897], [1.955, 1.974, 8.016], [2.998, 8.355, 3.585], [4.3, 10.319, 5.559], [7.475, 4.334, 7.818], [3.823, 7.243, 0.481], [2.869, 10.479, 0.126], [0.531, 8.039, 1.414], [5.519, 6.679, 5.46], [7.827, 9.449, 6.422], [8.374, 5.133, 4.638], [7.554, 7.474, 8.756], [3.445, 5.204, 8.143], [0.334, 8.054, 5.372], [5.491, 1.894, 8.399], [4.148, 3.031, 5.595], [4.104, 2.183, 2.338], [6.208, 10.001, 0.578], [0.092, 9.765, 9.044]], "O": [[8.94, 6.095, 8.215], [1.472, 1.363, 9.908], [8.893, 8.633, 5.019], [2.335, 8.263, 5.601], [2.728, 1.253, 6.042], [2.887, 2.903, 3.941], [9.256, 8.913, 2.184], [7.663, 0.978, 3.511], [4.753, 8.373, 4.668], [0.507, 3.262, 7.675], [1.906, 6.37, 0.863], [7.223, 1.157, 1.036], [3.767, 1.29, 9.013], [10.322, 1.161, 2.841], [6.974, 5.409, 6.155], [5.047, 3.842, 7.524], [9.008, 2.82, 0.827], [6.336, 10.261, 5.397], [5.14, 1.771, 4.073], [8.75, 9.134, 8.159], [1.382, 5.784, 7.533], [6.521, 3.213, 9.593], [9.472, 0.618, 10.059], [7.888, 5.333, 0.713], [3.107, 10.379, 3.882], [6.761, 0.529, 9.177], [1.773, 5.261, 4.385], [0.13, 5.17, 10.074], [2.999, 7.117, 9.052], [10.083, 6.174, 5.258], [9.042, 4.205, 2.93], [4.056, 9.413, 7.273], [0.294, 0.704, 7.61], [6.481, 5.766, 8.972], [9.167, 4.12, 6.311], [3.699, 6.635, 2.756], [6.536, 9.058, 2.256], [7.179, 6.536, 3.744], [4.542, 9.051, 10.363], [8.819, 2.927, 8.709], [7.419, 8.36, 10.503], [2.134, 9.561, 8.963], [5.716, 6.666, 1.105], [8.648, 0.666, 5.738], [7.256, 3.297, 4.419], [0.407, 10.123, 4.712], [7.318, 2.42, 6.905], [4.578, 0.699, 1.071], [2.71, 8.755, 1.508], [4.089, 6.59, 6.805], [1.027, 7.889, 3.4], [4.102, 5.288, 10.182], [0.745, 3.609, 1.305], [0.353, 2.56, 5.205], [2.412, 3.756, 9.316], [2.674, 3.808, 6.673], [0.581, 8.243, 7.454], [9.726, 6.514, 1.822], [5.176, 1.469, 6.455], [0.75, 9.957, 0.61], [10.444, 7.843, 9.953], [4.6, 4.865, 4.659], [5.865, 3.399, 1.804], [3.31, 4.015, 1.716], [2.201, 1.308, 1.905], [6.632, 7.907, 6.988]], "Ti": [[2.014, 4.555, 0.34], [3.181, 4.981, 3.402], [8.075, 1.758, 9.993], [0.102, 6.424, 8.756], [6.868, 1.599, 5.201], [2.72, 8.273, 7.594], [9.638, 4.816, 1.163]]}}, "structure_relaxed_by_dft": {"cubic_cell_side_angstrom": 10.548, "positions_angstrom": {"Hf": [[5.946, 4.801, 0.286], [0.254, 1.582, 0.92], [7.587, 7.397, 1.882], [9.173, 10.226, 3.646], [1.48, 1.229, 4.13], [0.721, 4.499, 5.996], [7.641, 2.658, 2.449], [9.534, 2.135, 6.877], [1.95, 1.962, 7.995], [2.996, 8.366, 3.558], [4.273, 10.291, 5.551], [7.46, 4.325, 7.802], [3.823, 7.228, 0.479], [2.866, 10.47, 0.124], [0.527, 8.033, 1.414], [5.522, 6.675, 5.434], [7.811, 9.428, 6.412], [8.357, 5.127, 4.637], [7.534, 7.447, 8.736], [3.451, 5.194, 8.119], [0.346, 8.047, 5.363], [5.484, 1.883, 8.38], [4.144, 3.036, 5.583], [4.094, 2.169, 2.338], [6.204, 9.986, 0.575], [0.082, 9.747, 9.026]], "O": [[8.921, 6.075, 8.202], [1.454, 1.352, 9.876], [8.892, 8.608, 5.016], [2.351, 8.349, 5.598], [2.715, 1.236, 6.03], [2.875, 2.899, 3.934], [9.248, 8.901, 2.169], [7.637, 0.972, 3.512], [4.739, 8.363, 4.643], [0.501, 3.252, 7.658], [1.896, 6.363, 0.846], [7.218, 1.153, 1.048], [3.759, 1.287, 8.997], [10.29, 1.159, 2.834], [6.952, 5.386, 6.147], [5.035, 3.828, 7.508], [8.993, 2.818, 0.822], [6.313, 10.238, 5.404], [5.122, 1.766, 4.07], [8.723, 9.116, 8.151], [1.39, 5.771, 7.527], [6.506, 3.202, 9.586], [9.449, 0.612, 10.039], [7.869, 5.305, 0.718], [3.107, 10.389, 3.838], [6.748, 0.519, 9.167], [1.804, 5.276, 4.414], [0.119, 5.161, 10.06], [3.022, 7.109, 9.027], [10.071, 6.156, 5.25], [9.028, 4.191, 2.939], [4.099, 9.393, 7.292], [0.289, 0.692, 7.588], [6.456, 5.754, 8.961], [9.139, 4.106, 6.301], [3.683, 6.629, 2.73], [6.546, 9.054, 2.262], [7.156, 6.528, 3.744], [4.541, 9.031, 10.354], [8.803, 2.915, 8.692], [7.407, 8.336, 10.488], [2.128, 9.542, 8.944], [5.706, 6.65, 1.108], [8.632, 0.654, 5.714], [7.228, 3.289, 4.422], [0.408, 10.103, 4.698], [7.298, 2.394, 6.9], [4.577, 0.706, 1.059], [2.7, 8.746, 1.493], [4.058, 6.565, 6.755], [1.035, 7.861, 3.399], [4.089, 5.266, 10.162], [0.737, 3.604, 1.313], [0.348, 2.559, 5.194], [2.401, 3.744, 9.292], [2.665, 3.797, 6.664], [0.576, 8.206, 7.444], [9.693, 6.51, 1.817], [5.15, 1.461, 6.445], [0.742, 9.947, 0.611], [10.42, 7.827, 9.94], [4.607, 4.857, 4.636], [5.847, 3.381, 1.814], [3.299, 4.002, 1.71], [2.189, 1.315, 1.881], [6.629, 7.87, 6.951]], "Ti": [[2.005, 4.545, 0.334], [3.184, 4.983, 3.394], [8.063, 1.767, 9.984], [0.107, 6.417, 8.734], [6.848, 1.592, 5.191], [2.74, 8.274, 7.578], [9.623, 4.805, 1.169]]}}, "run_times": ["melt and quench on the learned potential PET-MAD-S 1.6 (with VASP's single points, to correct its pressure), 5 runs (99 to 102 atoms): 3,957 to 6,307 s each on 4 vCPUs (AMD EPYC, Intel Xeon).", "r²SCAN+rVV10 relaxation in VASP, 6 runs (99 to 102 atoms): 513 to 1,749 s each on 16 vCPUs (AMD EPYC, Intel Xeon).", "r²SCAN response to a field in VASP, 4 runs (99 to 102 atoms): 1,125 to 2,092 s each on 16 vCPUs (AMD EPYC, Intel Xeon).", "r²SCAN+rVV10 force constants in VASP, 4 runs (99 to 102 atoms): 875 to 1,126 s each on 16 vCPUs (AMD EPYC).", "r²SCAN+rVV10 elastic constants in VASP, 6 runs (99 to 102 atoms): 1,048 to 4,682 s each on 16 vCPUs (AMD EPYC, Intel Xeon).", "HSE06 levels in VASP, 4 runs (99 to 102 atoms): 263 to 376 s each on 16 vCPUs (AMD EPYC).", "r²SCAN optical spectrum in VASP, 4 runs (99 to 102 atoms): 573 to 692 s each on 16 vCPUs (AMD EPYC, Intel Xeon).", "melt and quench on the learned potential PET-MAD-S 1.6 (102 atoms): 8,652 s on 4 vCPUs (AMD EPYC)."]}